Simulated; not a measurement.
{"formula": "Fe2InBr8", "space_group": "Cm", "property": "refractive index and optical absorption", "method": {"name": "r²SCAN+U+rVV10 by independent particles, moved to HSE06's gap, without excitons, local fields, phonons or spin–orbit coupling", "program": "dft", "known_error": "We have no test on magnets, and in our tests on 54 other crystals with direct gaps over 1.2 eV, it missed the refractive index measured below the gap by 3% on average."}, "notes": ["In a magnet one shift for all transitions is crude, and those within an ion's own shell, which colour many such crystals, are missing. Local fields would lower the index and the absorption most for light polarised perpendicular to its chains.", "Spin–orbit coupling, which is left out, may change the gap and this spectrum.", "The onsets share the error of HSE06's gap. In our tests on 44 magnetic insulators of 3d metals, HSE06 missed the measured gap, mostly an edge of absorption, by 0.7 eV on average, and was usually too wide.", "The remaining notes are on the crystal's structure and ground state.", "In our tests on five chlorides and bromides, the gap in r²SCAN with a U was up to 1.5 eV too narrow.", "r²SCAN+U+rVV10 can choose the wrong magnetic order, or give one to a crystal that really has none.", "With a U, an order of the d orbitals can distort a crystal far more than it really does."], "caution": "Some of these results are doubtful; see the notes after them.", "values": {"refractive_index_at_long_wavelengths": 2.07, "electronic_permittivity": 4.29, "refractive_index_at_589_nm": 2.09, "refractive_index_at_589_nm_by_polarisation": {"at 21° from c": 1.99, "along b": 1.99, "at 23° from a": 2.28}, "birefringence_at_long_wavelengths": 0.186, "birefringence_at_589_nm": 0.293, "abbe_number": null, "onset_of_direct_absorption_at_1_per_μm_eV": 1.65, "onset_above_band_gap_eV": 0.23, "onset_of_direct_absorption_at_10_per_μm_eV": 2.78, "direct_absorption_at_589_nm_per_μm": 5.7, "efficiency_of_an_ideal_solar_cell_0.5_μm_thick_by_direct_absorption_percent": 23.9}, "structure": {"cell": {"a": 13.669, "b": 7.749, "c": 6.413, "beta": 92.07}, "sites": [["Fe", "2a", 0, 0, 0], ["Fe", "2a", 0.3552, 0, 0.2165], ["In", "2a", 0.1756, 0, 0.6158], ["Br", "2a", 0.0093, 0, 0.3834], ["Br", "2a", 0.3566, 0, 0.8468], ["Br", "2a", 0.5154, 0, 0.3324], ["Br", "2a", 0.8362, 0, 0.8817], ["Br", "4b", 0.1035, 0.2383, 0.8565], ["Br", "4b", 0.2654, 0.2352, 0.3651]], "relaxed_in": "r²SCAN+U+rVV10 (U = 2.5 eV on Fe)", "starting_structure": "a calculated one from the Alexandria database"}, "ground_state": {"method": "r²SCAN+U+rVV10", "program": "dft", "energy_above_hull_meV_per_atom": 91, "magnetic_order": "antiferromagnetic"}, "notes_on_the_results": {"notes": ["Every transition is moved up by 0.47 eV, which makes the least direct gap 1.59 eV, as in HSE06. The band gap in HSE06 is 1.42 eV, and without phonons nothing is absorbed between the two.", "The transition across r²SCAN+U+rVV10's least direct gap is forbidden or nearly so: its Kane energy 2|p|²/m is under 0.01 eV. No transition at that point up to 3.0 eV higher has a mean Kane energy of 1 eV.", "Some polarisation reaches 1 per μm at 1.64 eV, and at 1.79 eV all of them do, a spread of 0.15 eV. The first polarisation lies at 42° from a and the last along b, 90° apart.", "Up to 9 eV, the mean ε₂, smoothed by 0.1 eV, has peaks of 0.99 at 1.7 eV, 2.3 at 3.0 eV, 2.1 at 4.6 eV and 2.8 at 6.7 eV.", "Light of 589 nm lies above the direct gap, so the index there is the real part of a complex one, which we haven't tested and which can change fast with the wavelength. The mean index rises by 0.0163 from 656 to 486 nm, for an Abbe number of 66.2, which doesn't count, since the crystal absorbs at or near those wavelengths.", "The mean indices, the absorption, its onsets and the efficiency are from n and k averaged over the three principal polarisations, whose permittivities are the eigenvalues of the complex tensor. The electronic permittivity is the mean of those eigenvalues in the static limit, and so needn't be the mean index squared. At 589 nm the three polarisations have indices of 1.99, 2.00 and 2.27, and coefficients 4πk/λ of 8.0, 8.1 and 0.92 per μm. The onsets that are given for single polarisations are for linear ones, which needn't be these. Where the polarisations differ much, a real film or powder can be far from their mean, depending on its grains' size and orientation.", "Sunlight (AM1.5G) offers 31.9 mA/cm² above the band gap of 1.42 eV, of which a film 500 nm thick on a mirror, with no reflection at its front, absorbs 23.2 by direct transitions. With only the radiative loss of a perfect absorber with that gap, a film's efficiency would be 23.9%.", "The remaining notes are on the crystal's structure and ground state.", "The crystal's relaxation began in space group C2/m with 11 atoms in the primitive cell, and didn't keep that symmetry."]}, "run_times": {"this_property": ["HSE06 single point with band energies, 2 runs (22 atoms, 18 k-points, bands at 6 k-points, spin-polarised): 43 to 62 s each on 32 vCPUs (AMD EPYC).", "PBEsol+U single point, 2 runs (22 atoms, 4 k-points, spin-polarised): 14 to 15 s each on 4 vCPUs (Intel Xeon).", "PBEsol+U search for the lowest filling of the orbitals (22 atoms, 4 k-points, spin-polarised, light settings): 59 s on 4 vCPUs (Intel Xeon).", "r²SCAN+U+rVV10 single point with independent-particle optics (22 atoms, 64 k-points, 239 bands, k·p interpolation between the k-points, spin-polarised): 85 s on 16 vCPUs (AMD EPYC).", "r²SCAN+U+rVV10 single point with independent-particle optics (22 atoms, 64 k-points, 1 k-point for the optics, 55 empty bands, spin-polarised): 2.8 min on 16 vCPUs (Intel Xeon).", "Together these used 2.1 vCPU-hours."]}}